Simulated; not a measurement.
{"formula": "MnPt6Zn5", "space_group": "Cmmm", "property": "electric field gradients and quadrupole couplings", "method": {"name": "r²SCAN", "program": "dft", "known_error": "These runs use the DFT code's usual PAW data, as the ground state did."}, "notes": ["The gradients are for atoms at rest. Vzz is the tensor's principal value of largest size. A coupling is the size of eQVzz/h, for the isotope's tabulated quadrupole moment Q (Stone, IAEA, INDC(NDS)-0833, 2021). A site's number counts its element's sites in the structure's order.", "Spin–orbit coupling is left out, which can move the gradients at and beside Pt. In our tests it moved some heavy elements' by next to nothing, and Bi's in Bi₂Se₃ by over half.", "The gradients are those of the magnetic state, whose order, uneven filling of the orbitals or slight distortion can give a site a gradient or an asymmetry that the structure's symmetry forbids. Where it makes a site's atoms differ, the largest is given. An NQR line leaves out the hyperfine field of that order, which would split it.", "The remaining notes are on the crystal's structure and ground state.", "r²SCAN can give a metal moments that are too large, or that the real one lacks, and can choose the wrong order."], "caution": "Some of these results are doubtful; see the notes after them.", "values": {"sites": {"Mn": {"Vzz_1e21_V_per_m2": -2.23, "asymmetry": 0.11, "isotope": "55Mn", "quadrupole_coupling_size_MHz": 17.8, "highest_NQR_line_MHz": 5.33}, "Pt1": {"Vzz_1e21_V_per_m2": 17.8, "asymmetry": 0.25, "Vzz_axis": "along c"}, "Pt2": {"Vzz_1e21_V_per_m2": 18.9, "asymmetry": 0.12, "Vzz_axis": "along c"}, "Zn1": {"Vzz_1e21_V_per_m2": -2.58, "asymmetry": 0.07, "isotope": "67Zn", "quadrupole_coupling_size_MHz": 7.61, "highest_NQR_line_MHz": 2.28}, "Zn2": {"Vzz_1e21_V_per_m2": -1.96, "asymmetry": 0.04, "isotope": "67Zn", "quadrupole_coupling_size_MHz": 5.79, "highest_NQR_line_MHz": 1.74}, "Zn3": {"Vzz_1e21_V_per_m2": -2.06, "asymmetry": 0.07, "isotope": "67Zn", "quadrupole_coupling_size_MHz": 6.07, "highest_NQR_line_MHz": 1.82}}}, "structure": {"cell": {"a": 4.039, "b": 12.118, "c": 6.998}, "sites": [["Mn", "2a", 0, 0, 0], ["Pt", "4l", 0, 0.5, 0.2531], ["Pt", "8n", 0, 0.1673, 0.2517], ["Zn", "2d", 0, 0, 0.5], ["Zn", "4i", 0, 0.334, 0], ["Zn", "4j", 0, 0.3339, 0.5]], "relaxed_in": "r²SCAN", "starting_structure": "a calculated one from the Alexandria database"}, "ground_state": {"method": "r²SCAN", "program": "dft", "energy_above_hull_meV_per_atom": 7, "magnetic_order": "antiferromagnetic"}, "notes_on_the_results": {"notes": ["By Löwdin's projections in the DFT code, Pt1's d orbitals hold 9.27 electrons, and dxy + dx²−y² − (dxz + dyz)/2 − dz² is −0.06, with z along the axis of Vzz; Pt2's d orbitals hold 9.29 electrons, and dxy + dx²−y² − (dxz + dyz)/2 − dz² is −0.06, with z along the axis of Vzz. These counts move charge from anions to cations, so they compare only between sites with like neighbours, and to about 0.03 electron. A positive imbalance makes Vzz more positive, but uneven p orbitals, which aren't counted, often outweigh it.", "The gradient at Pt1 and Pt2 is what is left of large parts that cancel.", "At Mn, Zn1, Zn2 and Zn3, a coarser mesh of k-points may change the gradient by up to a quarter, or by 0.04 × 10²¹ V/m² where it is small.", "We haven't compared a gradient at Pt1 and Pt2 with measurement, so the known error doesn't cover it."]}, "run_times": {"this_property": ["r²SCAN single point with electric field gradients (24 atoms, 560 k-points, spin-polarised): 81 s on 16 vCPUs (Intel Xeon).", "r²SCAN single point with electric field gradients on a coarser k-mesh as a check (24 atoms, 270 k-points, spin-polarised): 2.0 min on 16 vCPUs (Intel Xeon).", "r²SCAN single point (24 atoms, 240 k-points, spin-polarised): 66 s on 16 vCPUs (AMD EPYC).", "Together these used 71 vCPU-minutes."]}}